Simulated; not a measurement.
{"formula": "VCr2C", "space_group": "Cmcm", "property": "relaxed structure and formation energy", "method": {"name": "r²SCAN", "program": "dft", "known_error": "On alloys and other crystals with few anions or none in our tests, it missed measured formation enthalpies by 0.05 eV per atom and volumes by 1.5% on average. Its competing phases and elements may have used any of our builds. Put on one zero, their energies agreed within 0.13 meV per atom in nine of ten, but about one magnetic run in fifty ended in another state."}, "notes": ["A learned potential took the relaxation's first steps, and DFT finished it. No distortion of lower symmetry was looked for, except any that an order of spins or orbitals brings, so the crystal may be unstable against one.", "The hull is built from a list of measured and predicted phases of these elements, in the same method. Most of those were relaxed by a learned potential and then loosely by DFT, which in a few left the potential's cell as it was.", "In our tests the cohesive energies of 22 transition metals missed by 0.4 eV per atom on average, and a compound carries its elements' errors in proportion.", "The states at the Fermi level are averaged over about 0.1 eV.", "The formation energy is relative to bcc V, antiferromagnetic bcc Cr and graphite.", "Our list of phases has no other structure of this formula, so none was compared.", "r²SCAN puts the magnetic metals Cr, Fe and Co too low in energy beside many of their compounds, so one that has been made can seem unstable, most of all where that element is among its competing phases. In our tests, the formation energies of CoSb, Co₂P, Zr₂Co, HfCo₂, FeGe, FeSi and Cr₃Si lay about 0.1 to 0.2 eV per atom above measured ones, but those of Pt's alloys with Cr or Fe (CrPt₃, FePt, FePt₃ and Fe₃Pt) lay about as far below."], "structure": {"cell": {"a": 2.883, "b": 8.332, "c": 6.569}, "sites": [["V", "4c", 0, 0.0552, 0.25], ["Cr", "8f", 0, 0.3499, 0.0568], ["C", "4c", 0, 0.7604, 0.25]], "relaxed_in": "r²SCAN", "before_relaxation": {"source": "a calculated one from the Alexandria database", "space_group": "Cmcm", "cell": {"a": 2.896, "b": 8.42, "c": 6.606}, "sites": [["V", "4c", 0, 0.058, 0.25], ["Cr", "8f", 0, 0.3508, 0.0578], ["C", "4c", 0, 0.7593, 0.25]]}}, "values": {"formation_energy_eV_per_atom": -0.105, "energy_above_hull_meV_per_atom": 199, "cohesive_energy_eV_per_atom": 4.92, "band_gap_eV": 0.0, "states_at_fermi_level_per_eV_per_atom": 0.72, "unenhanced_sommerfeld_coefficient_mJ_per_K2_per_mol_of_atoms": 1.69, "density_g_per_cm3": 7.03, "volume_Å3_per_atom": 9.86, "magnetic_order": "none", "dimensions_of_bonding": 3, "is_polar": false, "nearest_neighbours_Å": {"Cr–C": 2.06, "V–C": 2.24}, "neighbours": {"V": "3 C (2 at 2.24 and 1 at 2.46 Å), 10 Cr (4 at 2.57, 4 at 2.60 and 2 at 2.76 Å) and 2 V at 2.88 Å", "Cr": "3 C (2 at 2.06 and 1 at 2.21 Å), 6 Cr at 2.32 to 2.88 Å and 5 V (2 at 2.57, 2 at 2.60 and 1 at 2.76 Å)", "C": "6 Cr (4 at 2.06 and 2 at 2.21 Å) and 3 V (2 at 2.24 and 1 at 2.46 Å)"}, "lowest_mixture_of_other_formulas": [{"formula": "V6C5", "space_group": "P3_112", "share_of_atoms": 0.458, "formation_energy_eV_per_atom": -0.662, "structure_is_from": "the Materials Project"}, {"formula": "Cr", "share_of_atoms": 0.438}, {"formula": "Cr3C2", "space_group": "Pnma", "share_of_atoms": 0.104, "formation_energy_eV_per_atom": -0.004, "structure_is_from": "the Materials Project"}], "energy_above_that_mixture_meV_per_atom": 199}, "notes_on_the_results": {"notes": ["Through its 3 C, V shares edges with 2 Cr, and corners with 6 V (V–C–V 80 to 140°) and 14 Cr. Through its 3 C, Cr shares edges with 1 V and 3 Cr, and corners with 7 V and 9 Cr (Cr–C–Cr 89 to 138°).", "No lower state came from starting with parallel or opposed spins."]}, "run_times": {"relaxation_and_ground_state": ["The learned potential PET-OMat, first guess at the structure, which DFT may not use (8 atoms): 9 s on 4 vCPUs (AMD EPYC).", "r²SCAN single point, 12 runs (8 atoms): from 5 s (108 k-points, spin-polarised) to 41 s (600 k-points, spin-polarised, light settings) on 4 vCPUs, summing to 4.5 min.", "r²SCAN single point, 8 runs (spin-polarised, light settings): from 11 s (8 atoms, 576 k-points) to 69 s (16 atoms, 288 k-points) on 16 vCPUs (AMD EPYC), summing to 3.2 min.", "r²SCAN relaxation (8 atoms, 600 k-points, 5 steps): 23 s on 4 vCPUs (Intel Xeon Platinum 8259CL).", "r²SCAN relaxation, 4 runs (8 atoms, 432 k-points, spin-polarised, 9 steps): 22 to 30 s each on 16 vCPUs (AMD EPYC), summing to 1.8 min.", "r²SCAN single point with band energies (8 atoms, 576 k-points, bands at 468 k-points): 30 s on 4 vCPUs (Intel Xeon Platinum 8375C).", "Together these used 1.7 vCPU-hours."]}}